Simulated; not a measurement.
{"material": "amorphous SiO₂/largely crystalline HfO₂ with an oxide layer of 50% Al and 50% W", "family": "dipole layers between amorphous silica and largely crystalline hafnia", "design": {"dopant": "Al", "codopant": "W", "share": 50}, "added_cations_1e14_per_cm2": {"Al": 3.63, "W": 3.63}, "method": "Learned potentials made this structure. NEP89 quenched the two films, and PET-MAD relaxed them, and then, with every mass set to 25 u, melted the middle of the stack at 5000 K, held it at 3200 K for 4.5 ps, cooled it to 1400 K in 9 ps and then to 100 K, and relaxed it. r²SCAN at 500 eV (PAW, Γ point, dipole correction) then relaxed it for up to 12 steps, towards 0.12 eV/Å. Atoms tagged 0 stayed where the potentials put them, and those tagged 2 moved as one body. The undoped stacks' and crystalline oxides' values were calculated beforehand in the DFT code, with the same PAW files. A threshold shift is the vacuum step of a blank, which is the same stack with a layer of HfO₂, less this stack's.", "check_against_measurements": "This method missed its check: for six elements, differences between mean shifts were 0.32 V off, where 0.25 was allowed and predicting no change gives 0.44. That supports a large change's direction, and not its size. The other quantities are unchecked. Measured with Al alone, in other stacks: +40 mV for each 10¹⁴/cm² (Suarez-Segovia et al., IEEE Electron Device Letters), and +0.12 V for 0.56 nm of its oxide (Zheng et al., IEEE Transactions on Electron Devices, 2022). No measured shift was compared for W.", "limits": "There is no silicon channel, gate metal or fixed charge, and the layer was put at the interface by hand. The potentials have no explicit long-range electrostatics. PET-MAD's energies favour large dipoles more than r²SCAN's do, so it probably exaggerates differences between layers. The slab's free faces can set its gap. The melt's height is fixed by an assumed volume for each oxide, which the added thickness mostly repeats.", "note": "This is one small glass. Its step scatters from glass to glass by 0.6 to 1.2 V, depending on the layer, so only the mean of many is a prediction. A state's shares are as the DFT code divides it among the atoms, and another division would give other shares.", "zero_of_the_shifts": "The blank only adds HfO₂ to HfO₂, which should shift nothing, yet its vacuum step lies 0.26 ± 0.05 V from that of the stack with no layer, for an unknown cause. So the zero of these shifts is unsure by about that much, and those from the blank were mostly more negative than the measured ones.", "threshold_shift_of_all_cells_V": {"mean": 0.095, "standard_error": 0.073, "cells": 124, "mean_from_the_stack_with_no_layer": 0.362}, "r2SCAN": {"vacuum_step_hafnia_less_silica_eV": -1.716, "slab_gap_eV": 3.261, "highest_filled_state_shares": {"O": 0.97, "Si": 0.01, "Hf": 0.0, "Al": 0.0, "W": 0.02}, "lowest_empty_state_shares": {"O": 0.4, "Si": 0.02, "Hf": 0.04, "Al": 0.0, "W": 0.54}, "threshold_shift_V": 0.097, "largest_force_left_eV_per_angstrom": 0.107, "dopants": {"Al": {"effective_coordination_number": 4.57, "oxygen_bond_angstrom": 1.822, "share_of_its_oxygens_on_Si": 0.28, "share_of_its_oxygens_on_Hf": 0.67}, "W": {"effective_coordination_number": 4.23, "oxygen_bond_angstrom": 1.809, "share_of_its_oxygens_on_Si": 0.39, "share_of_its_oxygens_on_Hf": 0.33}}, "Si_O_Si_bridges": 41, "oxygens_on_one_Si": 14, "O_O_bonds": 0}, "structure_from_the_learned_potentials": {"cell_angstrom": [10.5, 10.5, 30.0], "elements": "O O O O O O Si Si O Si Si O Si Si O O O Si O O O O O Si O Si O O O O O O Si O O Si Si Si O Si O O O O Si O O O Si O O Si Si Si O Si O O O Si O Si O O O Si O O O Si O O O Hf O Hf O O Hf O O O O O Hf Hf O O O O O O Hf O Hf O O O O Hf O O O O O O Hf Hf Hf Hf O O Hf O O O Hf Hf O O O Hf O O O Hf Hf Hf O Hf O O O Hf Hf O O Hf O O O O O Hf O O O Al O O O Al O W O O O O O O O Al Al W O O W O W O", "tags": "01001011010111000000111110000110010111011001010100001110001000111111111121122112221212221211211211112221111212112222212221212222212112111211211111111111111111111111111111", "positions_angstrom": [[6.141, 8.973, 7.574], [1.549, 5.971, 15.053], [9.391, 1.949, 9.333], [10.166, 5.298, 6.527], [0.936, 7.621, 10.066], [6.963, 2.756, 8.686], [8.352, 3.183, 9.402], [2.376, 0.969, 15.0], [1.742, 6.793, 5.755], [4.242, 8.723, 10.783], [8.683, 5.002, 7.134], [3.032, 10.186, 14.327], [8.092, 3.788, 13.822], [7.254, 7.918, 16.113], [5.403, 3.307, 6.728], [3.148, 7.397, 7.932], [1.824, 9.548, 8.256], [3.17, 6.574, 6.528], [3.683, 3.306, 8.706], [4.172, 9.455, 9.323], [5.168, 1.294, 15.17], [8.888, 2.467, 13.295], [9.789, 5.785, 10.924], [3.113, 3.992, 10.16], [4.639, 7.195, 10.402], [0.199, 6.823, 6.278], [8.494, 9.266, 6.85], [4.538, 7.1, 5.799], [6.724, 8.22, 5.278], [2.623, 2.968, 11.336], [3.184, 4.595, 13.441], [7.877, 6.436, 6.912], [0.592, 8.653, 8.844], [1.851, 5.067, 9.999], [10.077, 9.801, 9.327], [9.03, 0.415, 9.821], [0.884, 6.164, 10.797], [5.79, 1.952, 13.862], [7.638, 0.006, 9.088], [8.308, 5.217, 11.298], [6.623, 3.311, 14.22], [3.407, 5.007, 6.779], [8.854, 4.558, 8.707], [3.304, 7.345, 13.86], [5.357, 8.448, 6.217], [8.18, 5.109, 12.911], [4.016, 9.436, 6.559], [4.648, 2.405, 12.828], [8.147, 7.855, 6.068], [7.968, 3.675, 6.448], [6.979, 1.038, 6.74], [7.304, 10.127, 7.561], [3.176, 3.057, 12.877], [5.415, 5.81, 10.174], [6.818, 0.903, 13.123], [4.506, 4.257, 7.695], [0.11, 7.644, 7.68], [5.345, 5.358, 8.608], [8.725, 8.479, 15.566], [3.329, 9.028, 8.007], [9.567, 7.525, 5.3], [6.842, 2.643, 7.076], [8.152, 3.626, 10.923], [8.861, 0.477, 11.434], [2.916, 8.993, 11.647], [8.423, 0.962, 12.91], [4.44, 4.685, 10.841], [4.579, 3.869, 16.272], [6.997, 5.91, 10.599], [2.458, 6.026, 13.587], [1.488, 6.314, 12.307], [2.308, 2.185, 13.935], [10.359, 3.566, 24.72], [3.38, 9.502, 19.074], [10.329, 5.067, 21.115], [10.357, 10.257, 23.195], [5.108, 9.139, 22.907], [3.059, 2.568, 20.845], [5.223, 6.411, 20.606], [5.107, 6.417, 22.708], [5.108, 3.887, 22.898], [6.856, 3.568, 24.717], [1.8, 8.281, 18.825], [8.607, 9.142, 22.902], [6.637, 9.218, 19.354], [6.857, 5.006, 23.188], [10.36, 6.373, 24.66], [10.355, 1.124, 24.671], [0.799, 2.572, 19.839], [1.607, 9.137, 22.903], [10.463, 0.197, 20.906], [3.467, 5.305, 20.939], [1.607, 7.665, 24.292], [3.223, 0.017, 21.02], [4.824, 1.664, 20.695], [8.608, 3.892, 22.906], [6.873, 10.38, 21.125], [3.169, 6.036, 17.324], [0.296, 8.898, 16.898], [5.041, 1.105, 17.125], [5.115, 1.166, 22.71], [8.608, 6.419, 22.705], [3.354, 8.813, 24.722], [5.146, 0.292, 19.261], [10.079, 5.866, 16.666], [7.297, 6.332, 16.224], [6.976, 3.821, 19.335], [1.608, 2.418, 24.296], [8.82, 6.419, 20.473], [5.107, 7.666, 24.294], [2.634, 3.616, 18.398], [8.567, 2.485, 19.306], [10.36, 5.004, 23.188], [3.358, 6.37, 24.664], [1.612, 6.414, 22.706], [10.356, 8.814, 24.719], [3.357, 10.251, 23.194], [1.247, 2.043, 17.847], [6.857, 6.374, 24.663], [6.858, 8.815, 24.72], [8.609, 1.172, 22.711], [10.464, 9.589, 18.915], [1.609, 3.885, 22.902], [6.861, 5.132, 21.02], [3.359, 3.564, 24.719], [3.358, 5.003, 23.189], [8.607, 7.669, 24.29], [5.109, 2.42, 24.293], [3.36, 1.122, 24.663], [8.447, 1.077, 20.676], [1.604, 1.165, 22.713], [7.704, 3.555, 17.303], [4.707, 8.144, 19.75], [6.858, 10.257, 23.195], [1.651, 4.356, 20.376], [9.837, 7.854, 19.617], [8.313, 5.419, 18.834], [8.608, 2.419, 24.297], [5.444, 5.364, 18.797], [6.877, 8.538, 17.538], [6.862, 1.124, 24.671], [1.735, 0.384, 18.972], [9.98, 1.142, 17.551], [1.273, 6.816, 17.537], [0.389, 4.141, 13.567], [0.802, 3.326, 16.273], [8.511, 10.139, 19.215], [1.709, 1.208, 20.809], [1.078, 5.553, 18.924], [6.979, 0.914, 17.292], [5.14, 2.841, 18.687], [2.594, 8.846, 13.344], [6.259, 8.467, 14.92], [10.235, 9.481, 15.136], [5.799, 6.512, 12.924], [0.797, 0.499, 15.311], [8.849, 4.319, 15.208], [9.137, 10.48, 14.004], [5.48, 9.17, 11.792], [6.677, 2.459, 20.848], [4.073, 9.856, 17.296], [8.361, 5.207, 16.997], [8.357, 1.901, 17.618], [4.096, 4.516, 17.768], [0.784, 8.628, 14.014], [2.787, 1.504, 16.516], [6.353, 8.11, 13.078], [7.069, 7.589, 20.449], [0.239, 4.61, 15.206], [8.009, 8.077, 12.637]]}, "structure_after_r2SCAN": {"cell_angstrom": [10.5, 10.5, 30.0], "elements": "O O O O O O Si Si O Si Si O Si Si O O O Si O O O O O Si O Si O O O O O O Si O O Si Si Si O Si O O O O Si O O O Si O O Si Si Si O Si O O O Si O Si O O O Si O O O Si O O O Hf O Hf O O Hf O O O O O Hf Hf O O O O O O Hf O Hf O O O O Hf O O O O O O Hf Hf Hf Hf O O Hf O O O Hf Hf O O O Hf O O O Hf Hf Hf O Hf O O O Hf Hf O O Hf O O O O O Hf O O O Al O O O Al O W O O O O O O O Al Al W O O W O W O", "tags": "01001011010111000000111110000110010111011001010100001110001000111111111121122112221212221211211211112221111212112222212221212222212112111211211111111111111111111111111111", "positions_angstrom": [[6.141, 8.973, 7.574], [1.676, 5.951, 14.985], [9.391, 1.949, 9.333], [10.166, 5.298, 6.527], [0.956, 7.619, 10.057], [6.963, 2.756, 8.686], [8.353, 3.181, 9.399], [2.566, 0.931, 14.946], [1.742, 6.793, 5.755], [4.27, 8.725, 10.771], [8.683, 5.002, 7.134], [3.218, 10.147, 14.275], [8.213, 3.787, 13.77], [7.431, 7.865, 16.02], [5.403, 3.307, 6.728], [3.148, 7.397, 7.932], [1.824, 9.548, 8.256], [3.17, 6.574, 6.528], [3.683, 3.306, 8.706], [4.172, 9.455, 9.323], [5.266, 1.298, 15.09], [9.003, 2.469, 13.232], [9.838, 5.765, 10.897], [3.14, 3.993, 10.15], [4.691, 7.206, 10.397], [0.199, 6.823, 6.278], [8.494, 9.266, 6.85], [4.538, 7.1, 5.799], [6.724, 8.22, 5.278], [2.686, 2.956, 11.322], [3.307, 4.589, 13.389], [7.877, 6.436, 6.912], [0.592, 8.653, 8.844], [1.883, 5.062, 9.974], [10.077, 9.801, 9.327], [9.038, 0.414, 9.81], [0.927, 6.159, 10.776], [5.909, 1.958, 13.796], [7.638, 0.006, 9.088], [8.349, 5.221, 11.269], [6.752, 3.3, 14.178], [3.407, 5.007, 6.779], [8.854, 4.558, 8.707], [3.425, 7.335, 13.78], [5.357, 8.448, 6.217], [8.273, 5.125, 12.887], [4.016, 9.436, 6.559], [4.791, 2.422, 12.74], [8.147, 7.855, 6.068], [7.968, 3.675, 6.448], [6.979, 1.038, 6.74], [7.304, 10.127, 7.561], [3.308, 3.053, 12.829], [5.446, 5.812, 10.169], [6.93, 0.888, 13.093], [4.506, 4.257, 7.695], [0.11, 7.644, 7.68], [5.345, 5.358, 8.608], [8.907, 8.392, 15.462], [3.329, 9.028, 8.007], [9.567, 7.525, 5.3], [6.842, 2.643, 7.076], [8.155, 3.626, 10.918], [8.933, 0.45, 11.421], [2.928, 8.977, 11.604], [8.533, 0.958, 12.889], [4.464, 4.696, 10.836], [4.705, 3.862, 16.132], [7.034, 5.91, 10.574], [2.577, 6.016, 13.521], [1.562, 6.287, 12.276], [2.488, 2.167, 13.91], [10.561, 3.494, 24.597], [3.567, 9.407, 18.962], [10.522, 4.987, 20.999], [10.559, 10.184, 23.071], [5.31, 9.066, 22.784], [3.263, 2.477, 20.729], [5.429, 6.328, 20.488], [5.309, 6.344, 22.585], [5.31, 3.814, 22.775], [7.058, 3.495, 24.594], [1.974, 8.21, 18.73], [8.809, 9.07, 22.778], [6.83, 9.126, 19.272], [7.06, 4.933, 23.065], [10.562, 6.3, 24.536], [10.557, 1.051, 24.548], [0.982, 2.494, 19.764], [1.809, 9.064, 22.78], [10.668, 0.111, 20.795], [3.668, 5.224, 20.827], [1.809, 7.592, 24.168], [3.428, -0.069, 20.908], [5.03, 1.579, 20.571], [8.81, 3.819, 22.782], [7.061, 10.322, 21.011], [3.333, 5.995, 17.255], [0.464, 8.872, 16.809], [5.229, 1.016, 17.037], [5.317, 1.093, 22.587], [8.81, 6.347, 22.582], [3.557, 8.74, 24.599], [5.344, 0.199, 19.146], [10.228, 5.813, 16.588], [7.438, 6.278, 16.11], [7.152, 3.74, 19.198], [1.81, 2.345, 24.173], [9.017, 6.323, 20.341], [5.309, 7.594, 24.171], [2.817, 3.557, 18.307], [8.752, 2.409, 19.171], [10.562, 4.931, 23.065], [3.56, 6.298, 24.54], [1.814, 6.342, 22.582], [10.558, 8.742, 24.595], [3.56, 10.179, 23.07], [1.429, 1.982, 17.764], [7.059, 6.301, 24.539], [7.06, 8.743, 24.597], [8.811, 1.099, 22.587], [10.651, 9.523, 18.82], [1.812, 3.812, 22.778], [7.062, 5.045, 20.899], [3.561, 3.492, 24.596], [3.561, 4.93, 23.066], [8.809, 7.597, 24.167], [5.311, 2.347, 24.169], [3.562, 1.05, 24.54], [8.642, 1.015, 20.55], [1.806, 1.092, 22.59], [7.871, 3.486, 17.186], [4.903, 8.058, 19.65], [7.06, 10.185, 23.072], [1.852, 4.276, 20.275], [10.019, 7.75, 19.456], [8.482, 5.346, 18.708], [8.81, 2.346, 24.174], [5.634, 5.282, 18.681], [7.099, 8.478, 17.458], [7.064, 1.052, 24.548], [1.941, 0.316, 18.874], [10.167, 1.071, 17.448], [1.426, 6.751, 17.466], [0.53, 4.079, 13.498], [0.974, 3.278, 16.2], [8.7, 10.066, 19.119], [1.918, 1.127, 20.691], [1.254, 5.46, 18.82], [7.172, 0.852, 17.152], [5.313, 2.753, 18.545], [2.692, 8.834, 13.303], [6.413, 8.472, 14.88], [10.378, 9.473, 15.074], [5.898, 6.531, 12.882], [0.984, 0.463, 15.227], [9.004, 4.289, 15.141], [9.252, 10.499, 13.998], [5.491, 9.201, 11.786], [6.873, 2.386, 20.716], [4.263, 9.76, 17.19], [8.511, 5.148, 16.869], [8.55, 1.837, 17.479], [4.259, 4.472, 17.653], [0.907, 8.625, 13.928], [2.974, 1.438, 16.47], [6.423, 8.14, 13.033], [7.269, 7.502, 20.35], [0.396, 4.562, 15.131], [8.063, 8.122, 12.536]]}, "run_times": ["melt and quench of 2 cells with the learned potential PET-MAD, 64 runs (170 atoms): 2,884 to 5,459 s each on 4 vCPUs (AMD EPYC).", "r²SCAN relaxation, 127 runs (170 atoms): 126 to 1,342 s each on 16 vCPUs (AMD EPYC, Intel Xeon).", "HSE06 single point, 4 runs (170 atoms): 478 to 1,537 s each on 16 vCPUs (AMD EPYC, Intel Xeon)."]}